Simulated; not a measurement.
{"formula": "BeSe", "space_group": "P6_3mc", "property": "relaxed structure and formation energy", "method": {"name": "r²SCAN", "program": "dft", "known_error": "On compounds other than oxides and halides in our tests, it missed measured formation enthalpies by 0.06 eV per atom and volumes by 1.6% on average. Its competing phases and elements may have used any of our builds. Put on one zero, their energies agreed within 0.13 meV per atom in nine of ten, but about one magnetic run in fifty ended in another state."}, "notes": ["A learned potential took the relaxation's first steps, and DFT finished it. No distortion of lower symmetry was looked for, except any that an order of spins or orbitals brings, so the crystal may be unstable against one.", "The hull is built from a list of measured and predicted phases of these elements, in the same method. Most of those were relaxed by a learned potential and then loosely by DFT, which in a few left the potential's cell as it was.", "The formation energy is relative to hcp Be and trigonal Se.", "The list of phases keeps few compounds that are far from stable, so others may well be bound, and the lowest mixture would then be lower.", "The gap in r²SCAN is typically 20 to 30% too narrow, by our tests."], "values": {"formation_energy_eV_per_atom": -0.931, "energy_above_hull_meV_per_atom": 7, "cohesive_energy_eV_per_atom": 4.09, "band_gap_eV": 3.71, "gap_is_direct": false, "least_direct_gap_eV": 4.6, "density_g_per_cm3": 4.24, "volume_Å3_per_atom": 17.22, "magnetic_order": "none", "dimensions_of_bonding": 3, "is_polar": true, "nearest_neighbours_Å": {"Be–Se": 2.23}, "neighbours": {"Be": "4 Se (3 at 2.23 and 1 at 2.24 Å) [BeSe₄ tetrahedron]", "Se": "4 Be (3 at 2.23 and 1 at 2.24 Å)"}, "shortest_distances_of_other_pairs_Å": {"Be–Be": 3.64}, "lowest_mixture_of_other_formulas": [{"formula": "Be", "share_of_atoms": 0.5}, {"formula": "Se", "share_of_atoms": 0.5}], "energy_above_that_mixture_meV_per_atom": -931}, "measured": ["Measured on BeSe (F-43m): band gap 4.0 eV.", "Measured on BeSe (adamantine, F-43m): band gap 4.3 eV (300 K).", "Measured on BeSe (F-43m): band gap 4.2 eV.", "Measured on BeSe (F-43m): cohesive energy 725 kJ/mol (heats of formation).", "Measured on BeSe (F-43m): cohesive energy 725 kJ/mol, or 3.76 eV per atom (heats of formation).", "Measured on BeSe (sphalerite, F-43m): density 4.315 g/cm³.", "Measured on BeSe (zincblende, F-43m): density 4.32 g/cm³ (calculated density).", "Measured on BeSe (zincblende, F-43m): smallest direct gap 5.5 eV (direct gap at zone centre)."], "structure": {"cell": {"a": 3.64, "c": 6.004}, "sites": [["Be", "2b", "1/3", "2/3", 0], ["Se", "2b", "1/3", "2/3", 0.3738]], "relaxed_in": "r²SCAN", "before_relaxation": {"source": "a calculated one from the Alexandria database", "space_group": "P6_3mc", "cell": {"a": 3.654, "c": 6.022}, "sites": [["Be", "2b", "1/3", "2/3", 0], ["Se", "2b", "1/3", "2/3", 0.3739]]}}, "notes_on_the_results": {"notes": ["Through its 4 Se, Be shares corners with 12 Be (Be–Se–Be 109 to 110°).", "The crystal lies 7 meV per atom above another structure of this formula, one from the Materials Project in space group F-43m. That structure has a formation energy of −0.939 eV per atom and 17.3 Å³ per atom, and is listed with 2 atoms in its primitive cell. On its own mesh of k-points, that structure's gap is 3.1 eV in r²SCAN. The Materials Project or the COD lists a sample in that space group.", "The relaxed crystal is itself among the listed phases, one built by analogy with a form of MgSe.", "No moments survive from a start with parallel spins.", "The band gap is indirect, from Γ to K. The least direct gap lies at Γ."]}, "run_times": {"relaxation_and_ground_state": ["The learned potential PET-MAD, first guess at the structure, which DFT may not use (4 atoms): 11 s on 4 vCPUs (Intel Xeon).", "r²SCAN single point, 2 runs (4 atoms): 3 s (196 k-points, spin-polarised) and 7 s (600 k-points) on 4 vCPUs (AMD EPYC).", "r²SCAN relaxation (4 atoms, 196 k-points, 5 steps): 7 s on 4 vCPUs (AMD EPYC).", "r²SCAN single point with band energies, 2 runs (4 atoms, 196 k-points): 3 s (bands at 27 k-points) and 4 s (bands at 89 k-points) on 4 vCPUs (AMD EPYC).", "Together these used 2.3 vCPU-minutes."]}}